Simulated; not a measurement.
{"formula": "Ra2Cr2Ti4O13", "space_group": "C2/m", "property": "Bader charges", "method": {"name": "r²SCAN+U (U = 1 eV on Cr and 1.4 eV on Ti), with Bader's analysis of the density", "program": "our DFT code", "known_error": "In our tests on over 100 crystals, our DFT code's and VASP's mean charges of an element differed by 0.01 e in the median, and by about 0.3 e at most, in perchlorates, where our DFT code's match a calculation with all the electrons."}, "notes": ["Sites are numbered by element in the order of the structure's list, and are given only where an element's atoms differ by 0.05 e or more.", "A Bader charge is not an oxidation state: in a salt it's usually smaller, and in an alloy it also counts how the atoms share the space.", "Our own script averages the atoms' charges, and gives any maximum of the density on a bond between two like atoms of a non-metal or metalloid to those atoms.", "The values leave out spin–orbit coupling.", "The remaining notes are on the crystal's structure and ground state.", "Nearly all the compounds of Ra from which the hull is built are copies of like elements' compounds, so a missing competing phase is likelier than usual.", "In our tests on oxides, the gap in r²SCAN with a U missed measured ones by 0.5 eV on average, and was about as often too wide as too narrow.", "r²SCAN+U can choose the wrong magnetic order, or give one to a crystal that really has none."], "values": {"mean_charges_e": {"Ra": 1.68, "Cr": 1.87, "Ti": 2.34, "O": -1.27}, "charges_of_unlike_sites_e": {"O1": -1.3, "O2": -1.25, "O3": -1.24, "O4": -1.2, "O5": -1.3, "O6": -1.31, "O7": -1.28}, "mean_basin_volumes_Å3": {"Ra": 26.4, "Cr": 7.6, "Ti": 7.0, "O": 13.4}}, "structure": {"cell": {"a": 15.16, "b": 3.943, "c": 9.144, "beta": 98.34}, "sites": [["Ra", "4i", 0.448, 0, 0.231], ["Cr", "4i", 0.2447, 0, 0.7612], ["Ti", "4i", 0.1246, 0, 0.0878], ["Ti", "4i", 0.1691, 0, 0.4358], ["O", "2a", 0, 0, 0], ["O", "4i", 0.0722, 0, 0.3013], ["O", "4i", 0.1329, 0, 0.6168], ["O", "4i", 0.171, 0, 0.919], ["O", "4i", 0.2379, 0, 0.2427], ["O", "4i", 0.3003, 0, 0.5724], ["O", "4i", 0.3661, 0, 0.8852]], "relaxed_in": "r²SCAN+U (U = 1 eV on Cr and 1.4 eV on Ti)", "starting_structure": "a guess, made by putting other elements into another crystal's structure, with its cell estimated from like compounds, by learned potentials and a fit to DFT's volumes"}, "ground_state": {"method": "r²SCAN+U", "program": "our DFT code", "energy_above_hull_meV_per_atom": 0, "magnetic_order": "antiferromagnetic"}, "run_times": {"this_property": ["Our DFT code, r²SCAN+U single point with Bader charges (42 atoms, 72 k-points, spin-polarised): 2.0 min on 16 vCPUs (Intel Xeon)."]}}